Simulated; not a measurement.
{"film": "amorphous In–Ga–Zn oxide (In:Ga:Zn = 1:3:6)", "defect": "an oxygen vacancy", "method": "Plane-wave PAW DFT in VASP 6.6.1, with the potentials In_d, Ga_d_GW, Zn, O and H, at 450 eV, in a periodic amorphous cell of about 72 metal atoms, made self-consistent at the one k-point (¼, ¼, ¼). Each run begins with a rough one in PBEsol, which in a charged cell gives a BRMIX warning, as it starts from neutral atoms. Every run is a single point at a structure that r²SCAN relaxed in our DFT code, in a cell that a learned potential had quenched. A defect's structure is a minimum from a search about one site. It needn't be the lowest there, nor its charge the stable one. The cell has one defect for about 100 O, and a uniform background cancels any charge. Its O are matched to the perfect film's by the least movement, which also names any vacant site, and a distance from the defect is from the nearest of that site and its H. r²SCAN and LAK are meta-GGAs, and HSE06 is a screened hybrid. A quadrupole coupling, as NMR sees it, is C_Q = eQV_zz/h, where V_zz is the largest principal value in size of the electric field gradient at the nucleus, with the atoms at rest and no spin. η is that tensor's asymmetry, from 0 to 1, and near 1 the sign of C_Q means little. Q is 2.85783 for ²H, −25.58 for ¹⁷O, 772 for ¹¹⁵In, 107 for ⁷¹Ga and 122 for ⁶⁷Zn, in mb (Pyykkö, Mol. Phys. 116, 1328, 2018), the last good to 8%. The cores are frozen, so their polarisation is left out. The atoms described are any H, any hydroxyl's O, the nearest metal to any H on metal and, where electrons are trapped, the nearby metal or pair of metals whose spheres gain most s electrons in r²SCAN. Beside an H, those must also match the metals that hold the electrons in our DFT code. If that leaves no O or no metal, the most changed one is added, which is that within 4 Å whose 1s level the defect moves most, up or down. In, Ga and Zn count as bonded to O within 2.65, 2.35 and 2.5 Å, and to H within 2.45, 2.2 and 2.25, and H to O within 1.3.", "film's_making": "The film is modelled by 8 cubic, periodic and stoichiometric cells of 154 atoms, with no surface and no hydrogen of their own. A learned potential cooled each from a melt, at 10 K/ps from 1,900 to 700 K, at no pressure. r²SCAN relaxed the cells to zero pressure, though a cube keeps a shear stress of about 1 GPa, and aged them: it put a vacancy (neutral, and +2) or a proton at each O, or a hydride beside each metal atom, relaxed, undid that and relaxed again, and kept any form that was over 0.04 eV lower with no O–O or metal–metal bond. A wider search can still find lower ones. A sputtered or ALD film isn't made so, and its structure may differ.", "known_errors": "Against PySCF's r²SCAN with all electrons in 11 small molecules, the gradients at In, Ga and Zn were on average 10 to 12% too small with the usual potentials, and 2 to 4% with semicore ones, which free the next s and p shells. With either they were about 4% too small at O, and 3% too large at H. In four cells of amorphous InGaZnO₄, semicore potentials raised In's by 10%, Ga's by 9% and Zn's by 4%. No value here is corrected for that. In five defects' cells with the usual potentials, a cutoff of 600 eV or four k-points moved an element's in r²SCAN by under 1% on average. No larger cell was tried, and no second code has repeated a film.", "lab_check": "Against seven measured couplings of Zn, Ga and O in crystalline oxides and hydroxides, r²SCAN's median miss was 20%, which misses our bar of 15%, LAK's 20% and HSE06's 18%. r²SCAN's were 20 to 26% too small at three Ga, 43% at the one Zn, and up to 17% too large at three O. With semicore potentials, which we tried afterwards, its median miss was 18%. We found none at In or H, or in a film.", "series": "Quadrupole couplings: oxygen vacancies in amorphous In–Ga–Zn oxide (In:Ga:Zn = 1:3:6)", "cell": {"name": "cell 6, site 96", "atoms_with_no_defect": "In7 Ga21 Zn42 O84", "side_Å": 12.43, "film's_density_g/cm³": 5.44}, "charge": "0", "metals_about_the_vacant_site_in_the_perfect_film": "In3Zn", "atoms_within_4_Å_of_the_defect_or_described_below,_by_their_numbers_in_this_cell,_xyz_in_Å": "the vacant site: 0.00 0.00 0.00; In 6: 0.93 -0.96 1.54; Zn 60: -2.40 0.32 0.22; In 1: -0.30 0.64 -2.35; In 4: 2.15 1.13 -0.49; O 93: 0.39 2.40 -1.11; O 145: -1.56 1.70 1.41; O 101: 1.75 0.07 -2.23; O 126: -0.74 -2.36 1.41; O 79: -0.87 -1.54 -2.41; In 0: -0.85 -2.82 -0.62; O 106: -2.35 0.79 -1.88; O 103: -2.68 -1.59 -0.33; O 100: 3.01 -0.25 0.91; Zn 30: -0.72 3.14 0.38; In 5: -0.79 1.04 3.27; Ga 18: -2.83 -1.08 -2.12; O 134: 0.63 -0.46 3.64; O 77: 1.20 -3.55 -0.67", "about_this_form": ["In r²SCAN this form's highest filled level lies over the conduction edge or within 0.3 eV of it, so in a larger cell the band may take its electrons."], "nuclei": [{"nucleus": "¹⁷O of atom 100", "is": "the most changed O within 4 Å", "neighbours_(and_how_many_O_each_metal_has)": "Zn at 1.95 Å (4 O), Zn at 1.97 Å (4 O), In at 2.14 Å (5 O), In at 2.28 Å (4 O)", "from_the_defect_Å": 3.15, "in_the_perfect_film": "Zn at 2.03 Å (4 O), Zn at 2.03 Å (4 O), In at 2.16 Å (6 O), In at 2.16 Å (5 O)", "moved_from_there_Å": 0.21, "in_the_perfect_film_in_r²SCAN": {"C_Q_MHz": 3.18, "η": 0.98}, "C_Q_MHz": {"r²SCAN": 2.22, "LAK": 2.06, "HSE06": 2.26}, "η": {"r²SCAN": 0.5, "LAK": 0.45, "HSE06": 0.29}}, {"nucleus": "¹¹⁵In of atom 6", "is": "a metal with a share of the trapped electrons", "neighbours": "O at 2.18, 2.18, 2.28 and 2.34 Å; nearest metal In at 3.16 Å", "from_the_defect_Å": 2.04, "in_the_perfect_film": "O at 2.12, 2.12, 2.12, 2.16 and 2.23 Å; nearest metal Ga at 3.24 Å", "moved_from_there_Å": 0.15, "s_electrons_gained_in_r²SCAN": 0.18, "in_the_perfect_film_in_r²SCAN": {"C_Q_MHz": 190, "η": 0.28}, "C_Q_MHz": {"r²SCAN": 182, "LAK": 185, "HSE06": 194}, "η": {"r²SCAN": 0.93, "LAK": 0.92, "HSE06": 0.95}}], "other_atoms_within_4_Å": {"columns": "the atom (and its neighbours), its distance from the defect in Å, C_Q in MHz in the perfect film in r²SCAN, the same here in r²SCAN, LAK and HSE06, and η here in r²SCAN", "rows": ["Zn 60 (4 O, was 5 O) 2.43 28.2 21.4 21.8 22.1 0.66", "In 1 (5 O, was 6 O) 2.45 187 -194 -192 -206 0.86", "In 4 (5 O, was 6 O) 2.48 -125 -167 -163 -177 0.96", "O 93 (In2Zn2) 2.67 -1.68 -1.86 -1.70 -1.97 0.52", "O 145 (InZn3) 2.70 -2.87 -2.26 -2.17 -2.43 0.72", "O 101 (In2Zn2) 2.84 3.38 3.72 3.39 3.91 0.39", "O 126 (In2Zn2) 2.85 2.65 2.72 2.59 2.71 0.66", "O 79 (In2GaZn) 2.99 2.53 1.89 1.78 2.01 0.23", "In 0 (5 O) 3.01 150 -182 -180 -194 0.59", "O 106 (InGaZn2) 3.11 -2.42 -2.18 -1.95 -2.29 0.26", "O 103 (InGaZn2) 3.14 1.44 2.05 2.07 1.98 0.07", "Zn 30 (4 O) 3.24 24.2 20.3 20.8 20.8 0.44", "In 5 (5 O) 3.52 -150 -120 -120 -127 0.52", "Ga 18 (5 O) 3.70 -22.4 -25.4 -25.6 -26.4 0.03", "O 134 (In2Zn2) 3.72 -2.77 -2.10 -2.03 -2.02 0.63", "O 77 (InGaZn) 3.81 4.78 4.49 4.14 4.71 0.86"]}, "run_times": ["r²SCAN ground state, with core levels and field gradients, in VASP, 2 runs (153 to 154 atoms): 434 to 506 s each on 16 vCPUs (AMD EPYC, Intel Xeon).", "LAK ground state, with core levels and field gradients, in VASP (153 atoms): 538 s on 16 vCPUs (Intel Xeon).", "HSE06 ground state, with core levels and field gradients, in VASP (153 atoms): 2,135 s on 16 vCPUs (Intel Xeon)."]}